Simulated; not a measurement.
{"formula": "V6O11F", "space_group": "C2", "property": "plasma frequency and Fermi velocity", "method": {"name": "r²SCAN+U (U = 1 eV on V)", "program": "The DFT code and BoltzTraP2 26.3.1", "known_error": "In our tests on 28 metals, its plasma frequencies missed the measured ones by 13% in the median and were mostly too high, most of all in the magnets Fe and FeSn, at 1.7 and 2.6 times the measured."}, "notes": ["BoltzTraP2 interpolated the bands from 897 irreducible k-points. The sums over the Fermi surface are at 300 K, without spin–orbit coupling. The plasma frequency is Drude's, unscreened. All electrons are taken to have one mean free path λ, which isn't calculated. Correlations that make electrons heavier are left out.", "These figures depend on the U, and this method can leave a real Mott insulator metallic.", "These are the figures of the magnetic order that is given, and can change much with that order.", "The remaining notes are on the crystal's structure and ground state.", "r²SCAN+U can choose the wrong magnetic order, or give one to a crystal that really has none.", "A U can give moments to a compound with one d electron that really has none, as it does the metal SrVO₃, and VO₂, whose ions really pair."], "caution": "The crystal's structure or ground state is in some doubt; see the notes after the results.", "values": {"plasma_frequency_eV": 1.35, "rms_fermi_velocity_1e5_m_per_s": 1.94, "resistivity_times_mean_free_path_1e-16_ohm_m2": 55.6, "lowest_plasma_frequency_eV": 0.99, "highest_plasma_frequency_eV": 1.74, "resistivity_times_mean_free_path_along_best_axis_1e-16_ohm_m2": 35.4, "resistivity_times_mean_free_path_along_worst_axis_1e-16_ohm_m2": 97.3, "spin_polarisation_of_current_percent": 100}, "structure": {"cell": {"a": 8.672, "b": 6.391, "c": 6.935, "beta": 110.56}, "sites": [["V", "2a", 0, 0, 0], ["V", "2b", 0, 0.0384, 0.5], ["V", "4c", 0.1674, 0.539, 0.6691], ["V", "4c", 0.1797, 0.5371, 0.1832], ["O", "2a", 0, 0.7299, 0], ["O", "4c", 0.0629, 0.5322, 0.3603], ["O", "4c", 0.0979, 0.0369, 0.2961], ["O", "4c", 0.1648, 0.8352, 0.6629], ["O", "4c", 0.1675, 0.2344, 0.6638], ["O", "4c", 0.2353, 0.0329, 0.0337], ["F", "2a", 0, 0.3293, 0]], "relaxed_in": "r²SCAN+U (U = 1 eV on V)", "starting_structure": "a calculated one from the Alexandria database"}, "ground_state": {"method": "r²SCAN+U", "program": "dft", "energy_above_hull_meV_per_atom": 6, "magnetic_order": "ferromagnetic"}, "notes_on_the_results": {"notes": ["The plasma frequency is 1.74 eV at 17° from c, 1.21 at 17° from the normal to the bc plane and 0.99 along b, with a root mean square of 1.35.", "The resistivity times λ is 35.4 × 10⁻¹⁶ Ω m² at 17° from c, 65.0 at 17° from the normal to the bc plane and 97.3 along b, with a harmonic mean of 55.6.", "The mean plasma frequency is 1.35 eV for the majority spin and 0.00 eV for the minority spin, which add in squares. In these sums the two spins have 0.19 and 0.00 states per eV and atom. With one relaxation time, the current's spin polarisation is 100%, in favour of the majority spin.", "The remaining notes are on the crystal's structure and ground state.", "The ground state's Fermi level lies about 0.3 eV above a gap of about 0.4 eV, with 1 electron between them for every 18 atoms.", "The crystal comes out as a metal with its U, which suits insulators: a U favours moments, and an order of charges or orbitals that would open a gap can be missed."]}, "run_times": {"this_property": ["r²SCAN+U single point with band energies, 6 runs (18 atoms, 480 k-points, spin-polarised): from 50 s (bands at 124 k-points) to 1.9 min (bands at 449 k-points) on 16 vCPUs (AMD EPYC), summing to 9.3 min.", "BoltzTraP2, band interpolation and Boltzmann transport, 3 runs (18 atoms): from 4 s (5 bands, 124 irreducible k-points) to 6 s (6 bands, 897 irreducible k-points) on 4 vCPUs (AMD EPYC), summing to 14 s.", "Together these used 2.5 vCPU-hours."]}}